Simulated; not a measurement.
{"formula": "Cr2Ni3Rh4", "space_group": "C2/m", "property": "magnetic ground state among collinear orders", "method": {"name": "r²SCAN", "program": "dft", "known_error": "On metals of V to Ni other than oxides and halides in our tests, it told rightly whether a magnet has a net moment or is an antiferromagnet in 82 of 96, made strong magnets' net moments 14% too large on average, and gave moments to 13 of 22 that have no magnetic order. Its competing phases and elements may have used any of our builds. Put on one zero, their energies agreed within 0.13 meV per atom in nine of ten, but about one magnetic run in fifty ended in another state."}, "notes": ["The moments are spins alone, and a site's is that within a sphere whose radius is about 0.4 of its atom's shortest bond.", "A label such as Ni1 counts that element's sites, in the structure's order.", "The polarisation is averaged over about 0.1 eV.", "Moments that are too large can reverse the polarisation's sign, as they do in iron.", "r²SCAN puts the magnetic metals Cr, Fe and Co too low in energy beside many of their compounds, so one that has been made can seem unstable, most of all where that element is among its competing phases.", "In our tests r²SCAN made most magnetic metals' net moments too large, a few by over half. A weak moment can be several times too large, and even a large one may not be real."], "caution": "Some of these results are doubtful; see the notes after them.", "structure": {"cell": {"a": 8.166, "b": 3.726, "c": 7.836, "beta": 107.01}, "sites": [["Cr", "4i", 0.333, 0, 0.781], ["Ni", "2a", 0, 0, 0], ["Ni", "4i", 0.3356, 0, 0.4484], ["Rh", "4i", 0.007, 0, 0.3391], ["Rh", "4i", 0.3361, 0, 0.1129]], "relaxed_in": "r²SCAN", "starting_structure": "a calculated one from the Alexandria database"}, "values": {"magnetic_order": "ferrimagnetic", "kind_of_order_is_decided_in_this_method": true, "net_moment_μB_per_formula_unit": 1.49, "magnetisation_T": 0.15, "site_moments_μB": {"Cr": 2.66, "Ni1": -0.82, "Ni2": -0.75, "Rh1": -0.53, "Rh2": -0.53}, "spin_polarisation_at_fermi_level_percent": 57, "list_of_orders": [{"order": "parallel spins on Cr with Ni1, Ni2, Rh1 and Rh2 opposed", "energy_meV_per_magnetic_atom": 0}, {"order": "spins opposed in all of the Cr–Cr pairs at 3.71 Å, half at 4.45 Å, half at 4.61 Å and all at 5.82 Å", "energy_meV_per_magnetic_atom": 24}, {"order": "spins opposed in none of the Cr–Cr pairs at 3.71 Å, all at 4.45 Å, all at 4.61 Å and none at 5.82 Å", "energy_meV_per_magnetic_atom": 26}, {"order": "spins opposed in all of the Cr–Cr pairs at 3.71 Å, half at 4.45 Å, half at 4.61 Å and none at 5.82 Å", "energy_meV_per_magnetic_atom": 30}]}, "ground_state": {"method": "r²SCAN", "program": "dft", "energy_above_hull_meV_per_atom": 57}, "notes_on_the_results": {"notes": ["By their coarse meshes of k-points, the list's energies can be several meV off.", "Spins are parallel out to 2.60 Å, and opposed in all of the Cr–Ni2 pairs at 2.61 Å and in all of the Cr–Ni1 pairs at 2.63 Å.", "This is the lowest state found from 15 collinear starts. The list's distances and energies, per Cr or Ni atom, are from rougher runs with fewer k-points, on the structure relaxed from parallel spins. With the two compared states relaxed and with the full k-points, the best other state whose large spins aren't parallel lies 21 meV per Cr or Ni atom higher. The list leaves out further states, from +33 up."]}}